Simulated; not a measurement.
{"formula": "YbU(PO4)2", "space_group": "C2", "property": "relaxed structure and formation energy", "method": {"name": "r²SCAN+U (U = 1 eV on uranium)", "program": "dft", "known_error": "On oxides and halides of Ce and uranium in our tests, it missed measured formation enthalpies by 0.04 eV per atom on average."}, "notes": ["The hull is built from a list of measured and predicted phases of these elements, in the same method. Most of those were relaxed by a learned potential and then loosely by DFT, which in a few left the potential's cell as it was.", "The energies of the metals with a U, and of O₂, F₂ and Cl₂, each have a shift that is fitted to measured formation enthalpies.", "The states at the Fermi level are averaged over about 0.1 eV.", "A label such as O1 counts that element's sites, in the structure's order.", "Our list of phases has no other structure of this formula, so none was compared.", "r²SCAN binds trivalent Yb too weakly, by about 0.6 eV for each Yb atom beyond its usual error, and divalent YbCl₂ by 0.4, in our tests against measurement. It also puts Yb's filled 4f levels too high, which narrows the gap of a compound of divalent Yb or closes it.", "The moments on uranium are the spins alone, without the orbital moment, which opposes the spin and is usually as large or larger. The real moments on uranium, and their order, may be quite different, or they may vanish.", "Uranium has no stable isotope, so this crystal is radioactive.", "r²SCAN+U can choose the wrong magnetic order, or give one to a crystal that really has none."], "caution": "Some of these results are doubtful; see the notes after them.", "structure": {"cell": {"a": 7.493, "b": 5.059, "c": 7.977, "beta": 91.56}, "sites": [["Yb", "2a", 0, 0, 0], ["U", "2b", 0, 0.9843, 0.5], ["P", "4c", 0.1076, 0.4335, 0.7572], ["O", "4c", 0.0548, 0.244, 0.2513], ["O", "4c", 0.0536, 0.7262, 0.7579], ["O", "4c", 0.213, 0.354, 0.915], ["O", "4c", 0.2017, 0.3729, 0.5892]], "relaxed_in": "r²SCAN+U (U = 1 eV on uranium)", "before_relaxation": {"source": "a calculated one from the Alexandria database", "space_group": "C2", "cell": {"a": 7.615, "b": 5.135, "c": 7.889, "beta": 90.66}, "sites": [["Yb", "2a", 0, 0, 0], ["U", "2b", 0, 0.9817, 0.5], ["P", "4c", 0.1158, 0.4312, 0.7529], ["O", "4c", 0.043, 0.2371, 0.2622], ["O", "4c", 0.0558, 0.7199, 0.7387], ["O", "4c", 0.2107, 0.3696, 0.9178], ["O", "4c", 0.22, 0.361, 0.5869]]}}, "values": {"formation_energy_eV_per_atom": -3.13, "energy_above_hull_meV_per_atom": 0, "band_gap_eV": 0.0, "states_at_fermi_level_per_eV_per_atom": 0.88, "unenhanced_sommerfeld_coefficient_mJ_per_K2_per_mol_of_atoms": 2.08, "density_g_per_cm3": 6.6, "volume_Å3_per_atom": 12.59, "magnetic_order": "antiferromagnetic", "kind_of_order_is_decided_in_this_method": true, "net_moment_μB_per_formula_unit": 0.0, "dimensions_of_bonding": 3, "is_polar": true, "nearest_neighbours_Å": {"P–O": 1.52, "Yb–O": 2.36, "U–O": 2.42}, "neighbours": {"Yb": "8 O at 2.36 to 2.50 Å [YbO₈ triangular dodecahedron]", "U": "8 O at 2.42 to 2.57 Å [distorted UO₈ triangular dodecahedron]", "P": "4 O at 1.52 to 1.56 Å", "O1 and O2": "1 P at 1.54 to 1.55 Å, 1 Yb at 2.38 to 2.42 Å and 1 U at 2.42 to 2.46 Å", "O3": "1 P at 1.52 Å and 2 Yb at 2.36 and 2.50 Å", "O4": "1 P at 1.56 Å and 2 U at 2.43 and 2.57 Å"}, "shortest_distances_of_other_pairs_Å": {"Yb–U": 3.99}, "lowest_mixture_of_other_formulas": [{"formula": "YbPO4", "space_group": "I4_1/amd", "share_of_atoms": 0.5, "formation_energy_eV_per_atom": -3.178, "structure_is_from": "the Materials Project"}, {"formula": "U2O(PO4)2", "space_group": "Cmce", "share_of_atoms": 0.433, "formation_energy_eV_per_atom": -3.119, "structure_is_from": "the Materials Project"}, {"formula": "UO2", "space_group": "Cmce", "share_of_atoms": 0.05, "formation_energy_eV_per_atom": -3.696, "structure_is_from": "our own calculations"}, {"formula": "P", "share_of_atoms": 0.017}], "energy_above_that_mixture_meV_per_atom": -5}, "notes_on_the_results": {"notes": ["DFT reaches this structure both by itself and after a learned potential has taken the relaxation's first steps. No distortion of lower symmetry was looked for, except any that an order of spins or orbitals brings, so the crystal may be unstable against one.", "Through its 8 O, Yb shares edges with 2 U and 2 P, and corners with 4 Yb and 4 P. Through its 8 O, U shares edges with 2 Yb and 2 P, and corners with 4 U and 4 P. Through its 4 O, P shares edges with 1 Yb and 1 U, and corners with 2 Yb and 2 U.", "The formation energy is relative to fcc Yb, uranium's fitted energy, black P (measured enthalpies usually start from red P or else from white P, which lies higher) and O₂'s fitted energy.", "Occupations of the f shells' natural orbitals, out of 1 for each spin, with U = 1 eV on uranium: U, majority 1.00, 0.99, 0.59, 0.07, 0.05, 0.03, 0.02 and minority 0.06, 0.05, 0.03, 0.02 × 3, 0.01. These 5f orbitals are found without spin–orbit coupling, which would mix them, so the real states are combinations of them.", "The electrons with a U may settle in several states, and this is the lowest that a search found in this cell.", "Any gap is under 0.05 eV. Its Fermi level lies less than 0.1 eV above a gap of about 0.6 eV, with 2 electrons between them for every 24 atoms, and less than 0.1 eV below a gap of about 1.5 eV, with 2 holes between them for every 24 atoms.", "Its bands and formation energy have no values with spin–orbit coupling, since the run with it ended with other moments than the run without, which may or may not be the coupling's doing. Those runs have no gap, with the coupling or without it.", "The crystal comes out as a metal with its U, which suits insulators: a U favours moments, and an order of charges or orbitals that would open a gap can be missed."]}, "run_times": {"relaxation_and_ground_state": ["The learned potential PET-OMat, first guess at the structure, which DFT may not use (12 atoms): 9 s on 4 vCPUs (AMD EPYC).", "r²SCAN+U single point, 6 runs: from 51 s (12 atoms, 180 k-points, light settings) to 12 min (24 atoms, 16 k-points, spin-polarised, light settings) on 4 vCPUs, summing to 35 min.", "r²SCAN+U single point, 18 runs (spin-polarised): from 41 s (24 atoms, 90 k-points, light settings) to 36 min (48 atoms, 60 k-points, light settings) on 16 vCPUs, summing to 2.2 h.", "r²SCAN+U single point (24 atoms, 384 k-points, spin-polarised): 47 min on 32 vCPUs (Intel Xeon).", "r²SCAN+U search for the lowest filling of the orbitals, 3 runs (spin-polarised, light settings): from 94 s (12 atoms, 18 k-points) to 13 min (24 atoms, 12 k-points) on 4 vCPUs, summing to 19 min.", "r²SCAN+U relaxation, 3 runs (12 atoms, spin-polarised): from 3.3 min (96 k-points, 8 steps) to 8.1 min (256 k-points, 8 steps) on 16 vCPUs, summing to 18 min.", "r²SCAN+U relaxation, 3 runs (spin-polarised): from 22 min (24 atoms, 135 k-points, 5 steps) to 61 min (24 atoms, 384 k-points, 5 steps) on 32 vCPUs (Intel Xeon), summing to 1.8 h.", "r²SCAN+U single point, with its SCF unconverged (12 atoms, 64 k-points, spin-polarised): 2.4 min on 4 vCPUs (Intel Xeon).", "r²SCAN+U single point, with its SCF unconverged, 6 runs (spin-polarised): from 5.8 min (12 atoms, 605 k-points) to 49 min (24 atoms, 384 k-points) on 16 vCPUs (Intel Xeon), summing to 1.8 h.", "r²SCAN+U relaxation, with its SCF unconverged, 4 runs (spin-polarised): from 74 s (12 atoms, 96 k-points) to 17 min (24 atoms, 384 k-points) on 16 vCPUs, summing to 27 min.", "r²SCAN+U single point with band energies, with its SCF unconverged, 4 runs (24 atoms, 384 k-points, bands at 436 k-points, spin-polarised): 16 to 50 min each on 16 vCPUs, summing to 2.1 h.", "r²SCAN+U single point with band energies, 2 runs (24 atoms, 384 k-points, bands at 436 k-points, spin-polarised): 25 min to 2.0 h each on 32 vCPUs (Intel Xeon).", "r²SCAN+U single point with density of states (24 atoms, 84 k-points, 672-point k-mesh for the density of states, spin-polarised): 7.8 min on 16 vCPUs (AMD EPYC).", "r²SCAN+U+SOC single point with density of states, with its SCF unconverged (24 atoms, 84 k-points, 672-point k-mesh for the density of states): 71 min on 16 vCPUs (Intel Xeon).", "r²SCAN+U+SOC single point with density of states (24 atoms, 84 k-points, 672-point k-mesh for the density of states): 4.1 h on 32 vCPUs (Intel Xeon).", "Together these used 424 vCPU-hours."]}}